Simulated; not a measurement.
{"formula": "AgAu6Al2", "space_group": "Amm2", "property": "Bader charges", "method": {"name": "r²SCAN, with Bader's analysis of the density", "program": "our DFT code", "known_error": "In our tests on over 100 crystals, our DFT code's and VASP's mean charges of an element differed by 0.01 e in the median, and by about 0.3 e at most, in perchlorates, where our DFT code's match a calculation with all the electrons."}, "notes": ["Sites are numbered by element in the order of the structure's list, and are given only where an element's atoms differ by 0.05 e or more.", "A Bader charge is not an oxidation state: in a salt it's usually smaller, and in an alloy it also counts how the atoms share the space.", "Our own script averages the atoms' charges, and gives any maximum of the density on a bond between two like atoms of a non-metal or metalloid to those atoms.", "Electrons between the atoms, as in an electride, count as an atom's unless the density has a maximum there.", "The values leave out spin–orbit coupling."], "structure": {"cell": {"a": 4.226, "b": 11.646, "c": 6.686}, "sites": [["Ag", "2a", 0, 0, 0], ["Au", "2a", 0, 0, 0.4366], ["Au", "2b", 0.5, 0, 0.7085], ["Au", "4d", 0, 0.2435, 0.2709], ["Au", "4e", 0.5, 0.1623, 0.0151], ["Al", "4e", 0.5, 0.1313, 0.3962]], "relaxed_in": "r²SCAN", "starting_structure": "a calculated one from the Alexandria database"}, "values": {"mean_charges_e": {"Ag": 0.26, "Au": -0.72, "Al": 2.04}, "charges_of_unlike_sites_e": {"Au1": -1.15, "Au2": -0.73, "Au3": -0.47, "Au4": -0.76}, "mean_basin_volumes_Å3": {"Ag": 17.1, "Au": 22.5, "Al": 6.2}}, "ground_state": {"method": "r²SCAN", "program": "our DFT code", "energy_above_hull_meV_per_atom": 86, "magnetic_order": "none"}, "run_times": {"this_property": ["Our DFT code, r²SCAN single point with Bader charges (9 atoms, 540 k-points): 99 s on 4 vCPUs (Intel Xeon)."]}}